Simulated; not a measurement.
{"formula": "Y2Sb2O", "space_group": "C2/m", "property": "relaxed structure and formation energy", "method": {"name": "r²SCAN+rVV10", "program": "dft"}, "notes": ["A learned potential took the relaxation's first steps, and DFT finished it. No distortion of lower symmetry was looked for, except any that an order of spins or orbitals brings, so the crystal may be unstable against one.", "The values with spin–orbit coupling rest on a further run, with no atom moved. All the others leave it out.", "The hull is built from a list of measured and predicted phases of these elements, in the same method. Most of those were relaxed by a learned potential and then loosely by DFT, which in a few left the potential's cell as it was.", "In our tests the cohesive energies of 22 transition metals missed by 0.4 eV per atom on average, and a compound carries its elements' errors in proportion.", "The states at the Fermi level are averaged over about 0.1 eV.", "A label such as Y1 counts that element's sites, in the structure's order.", "Our list of phases has no other structure of this formula, so none was compared."], "structure": {"cell": {"a": 13.022, "b": 4.093, "c": 10.911, "beta": 122.6}, "sites": [["Y", "4i", 0.0267, 0, 0.1927], ["Y", "4i", 0.1986, 0, 0.5868], ["Sb", "4i", 0.3688, 0, 0.9381], ["Sb", "4i", 0.4539, 0, 0.346], ["O", "4i", 0.2097, 0, 0.3907]], "relaxed_in": "r²SCAN+rVV10", "before_relaxation": {"source": "a calculated one from the Alexandria database", "space_group": "C2/m", "cell": {"a": 13.237, "b": 4.108, "c": 11.002, "beta": 122.64}, "sites": [["Y", "4i", 0.0283, 0, 0.1924], ["Y", "4i", 0.1981, 0, 0.5865], ["Sb", "4i", 0.3693, 0, 0.9393], ["Sb", "4i", 0.4531, 0, 0.3446], ["O", "4i", 0.2103, 0, 0.3906]]}}, "values": {"formation_energy_eV_per_atom": -1.983, "energy_above_hull_meV_per_atom": 87, "cohesive_energy_eV_per_atom": 5.41, "band_gap_eV": 0.0, "states_at_fermi_level_per_eV_per_atom": 0.18, "unenhanced_sommerfeld_coefficient_mJ_per_K2_per_mol_of_atoms": 0.42, "density_g_per_cm3": 5.93, "volume_Å3_per_atom": 24.5, "magnetic_order": "none", "formation_energy_with_spin_orbit_eV_per_atom": -1.985, "band_gap_with_spin_orbit_eV": 0.0, "states_at_fermi_level_with_spin_orbit_per_eV_per_atom": 0.18, "dimensions_of_bonding": 3, "is_polar": false, "nearest_neighbours_Å": {"Y–O": 2.19, "Sb–Sb": 2.9}, "neighbours": {"Y1": "1 O at 2.19 Å, 6 Sb (2 at 3.10, 2 at 3.16 and 2 at 3.19 Å) and 3 Y (1 at 3.62 and 2 at 3.67 Å)", "Y2": "3 O (1 at 2.22 and 2 at 2.31 Å), 5 Sb (2 at 3.20, 1 at 3.23 and 2 at 3.50 Å) and 5 Y (2 at 3.51, 1 at 3.62 and 2 at 3.67 Å) [1 more Sb at 4.18 Å]", "Sb1": "1 Sb at 2.92 Å and 5 Y (2 at 3.16, 2 at 3.19 and 1 at 3.23 Å)", "Sb2": "1 Sb at 2.90 Å and 6 Y (2 at 3.10, 2 at 3.20 and 2 at 3.50 Å) [1 more Y at 4.18 Å]", "O": "4 Y (1 at 2.19, 1 at 2.22 and 2 at 2.31 Å)"}, "lowest_mixture_of_other_formulas": [{"formula": "Y2SbO2", "space_group": "I4/mmm", "share_of_atoms": 0.5, "formation_energy_eV_per_atom": -3.017, "structure_is_by_analogy": true}, {"formula": "YSb", "space_group": "Fm-3m", "share_of_atoms": 0.4, "formation_energy_eV_per_atom": -1.405, "structure_is_from": "the Materials Project"}, {"formula": "Sb", "share_of_atoms": 0.1}], "energy_above_that_mixture_meV_per_atom": 87}, "notes_on_the_results": {"notes": ["Through its 1 O, Y1 shares corners with 3 Y (Y–O–Y 109 to 110°). Through its 3 O, Y2 shares edges with 2 Y, and corners with 5 Y (Y–O–Y 109 to 124°). That count leaves out Sb.", "The formation energy is relative to hcp Y (ferromagnetic in r²SCAN+rVV10, unlike the real metal; the moments lower that metal by about 40 meV per Y atom), rhombohedral Sb and O₂ molecules.", "No lower state came from starting with parallel spins.", "It has no gap, as the valence and conduction bands overlap, by at least 0.59 eV.", "With spin–orbit coupling it has no gap, as the valence and conduction bands overlap by at least 0.54 eV. Without it there is none, as they overlap by at least 0.59 eV. The two overlaps come from different k-points, so a change in them needn't all be the coupling's."], "on_the_method": {"known_error": "On compounds with a large volume per atom in our tests, it missed measured formation enthalpies by 0.06 eV per atom and volumes by 1.7% on average. Its competing phases and elements may have used any of our builds. Put on one zero, their energies agreed within 0.13 meV per atom in nine of ten, but about one magnetic run in fifty ended in another state."}}, "run_times": {"relaxation_and_ground_state": ["The learned potential PET-MAD, first guess at the structure, which DFT may not use (10 atoms): 11 s on 4 vCPUs (Intel Xeon).", "r²SCAN+rVV10 single point, 2 runs (10 atoms): 16 s (36 k-points, spin-polarised) and 18 s (144 k-points, light settings) on 4 vCPUs (Intel Xeon).", "r²SCAN+rVV10 single point, 3 runs (10 atoms): from 9 s (144 k-points, spin-polarised, light settings) to 13 s (400 k-points) on 16 vCPUs, summing to 31 s.", "r²SCAN+rVV10 relaxation (10 atoms, 160 k-points, 6 steps): 14 s on 16 vCPUs (Intel Xeon).", "r²SCAN+rVV10 single point with band energies, 3 runs (10 atoms, 180 k-points): from 8 s (bands at 30 k-points) to 18 s (bands at 239 k-points) on 16 vCPUs, summing to 41 s.", "r²SCAN+rVV10 single point with density of states (10 atoms, 108 k-points, 864-point k-mesh for the density of states): 18 s on 16 vCPUs (Intel Xeon).", "r²SCAN+rVV10+SOC single point with density of states (10 atoms, 108 k-points, 864-point k-mesh for the density of states): 62 s on 16 vCPUs (Intel Xeon).", "r²SCAN+rVV10+SOC single point with band energies (10 atoms, 108 k-points, bands at 11 k-points): 24 s on 16 vCPUs (Intel Xeon).", "Together these used 54 vCPU-minutes."]}}